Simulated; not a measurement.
{"formula": "Ca2ScSbO6", "space_group": "C2/m", "property": "lattice thermal conductivity", "of": {"temperature_K": 300}, "method": {"name": "harmonic phonons by finite displacements in r²SCAN", "program": "Our DFT code for the forces and phonopy 4.13 for the interpolation, with our own scripts for the force constants and sums", "known_error": "In our tests of r²SCAN, 11 of 136 crystals with a measured structure had an imaginary mode, and in 7 crystals whose lowest mode was at 20i to 73i cm⁻¹, VASP's lay within 9 cm⁻¹ of it."}, "notes": ["Wavevectors q are in the reciprocal axes of the conventional cell.", "The values leave out spin–orbit coupling.", "The remaining notes are on the crystal's structure and ground state.", "The gap in r²SCAN is typically 20 to 30% too narrow, by our tests."], "caution": "Some of these results are doubtful; see the notes after them.", "structure": {"cell": {"a": 9.606, "b": 5.604, "c": 5.577, "beta": 125.1}, "sites": [["Ca", "4i", 0.2486, 0, 0.7295], ["Sc", "2a", 0, 0, 0], ["Sb", "2d", 0, 0.5, 0.5], ["O", "4i", 0.2584, 0, 0.1559], ["O", "8j", 0.0569, 0.2547, 0.315]], "relaxed_in": "r²SCAN", "starting_structure": "a calculated one from the Alexandria database"}, "values": {"conductivity_W_per_m_K": null}, "ground_state": {"method": "r²SCAN", "program": "our DFT code", "energy_above_hull_meV_per_atom": 23, "magnetic_order": "none"}, "notes_on_the_results": {"notes": ["No conductivity was calculated, since the Boltzmann equation needs every phonon to be real.", "There are imaginary modes at 2 of the 6 wavevectors that were calculated. The lowest calculated mode is 125i cm⁻¹ at the zone-boundary point q = (1, 0, 0). It has 63% of its kinetic energy on O and 37% on Ca. O moves furthest. So the crystal would distort at 0 K, unless zero-point motion prevents it. Heat can make such a structure stable, which harmonic phonons can't show.", "The remaining notes are on the crystal's structure and ground state.", "The crystal lies 23 meV per atom above another structure of this formula, one from the Materials Project in space group P2_1/c."]}, "run_times": {"this_property": ["Our DFT code, r²SCAN single point, 85 runs: from 9 s (10 atoms, 4×4×4 k-mesh) to 35 s (20 atoms, 32 k-points) on 4 vCPUs, summing to 32 min.", "Our DFT code, r²SCAN DFPT permittivity and Born charges with their ground state (10 atoms, 4×4×4 k-mesh, further k-points of its own for the field's response): 11 s on 16 vCPUs (AMD EPYC).", "phonopy, phonon spectrum and thermal properties from given force constants (10 atoms): 4 s on 4 vCPUs (AMD EPYC).", "phonopy, phonon density of states from given force constants (10 atoms): 2 s on 4 vCPUs (AMD EPYC).", "Together these used 2.2 vCPU-hours."]}}